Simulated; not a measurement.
{"formula": "Ti4CoCu", "space_group": "P4/mmm", "property": "Bader charges", "method": {"name": "r²SCAN, with Bader's analysis of the density", "program": "our DFT code", "known_error": "In our tests on over 100 crystals, our DFT code's and VASP's mean charges of an element differed by 0.01 e in the median, and by about 0.3 e at most, in perchlorates, where our DFT code's match a calculation with all the electrons."}, "notes": ["Sites are numbered by element in the order of the structure's list, and are given only where an element's atoms differ by 0.05 e or more.", "A Bader charge is not an oxidation state: in a salt it's usually smaller, and in an alloy it also counts how the atoms share the space.", "Our own script averages the atoms' charges, and gives any maximum of the density on a bond between two like atoms of a non-metal or metalloid to those atoms.", "Electrons between the atoms, as in an electride, count as an atom's unless the density has a maximum there.", "The remaining notes are on the crystal's structure and ground state.", "r²SCAN puts the magnetic metals Cr, Fe and Co too low in energy beside many of their compounds, so one that has been made can seem unstable, most of all where that element is among its competing phases.", "r²SCAN can give a metal moments that are too large, or that the real one lacks, and can choose the wrong order."], "caution": "The crystal's structure or ground state is in some doubt; see the notes after the results.", "structure": {"cell": {"a": 2.961, "c": 10.139}, "sites": [["Ti", "2g", 0, 0, 0.3323], ["Ti", "2h", 0.5, 0.5, 0.1488], ["Co", "1a", 0, 0, 0], ["Cu", "1d", 0.5, 0.5, 0.5]], "relaxed_in": "r²SCAN", "starting_structure": "a calculated one from the Open Quantum Materials Database"}, "values": {"mean_charges_e": {"Ti": 0.66, "Co": -1.47, "Cu": -1.15}, "charges_of_unlike_sites_e": {"Ti1": 0.44, "Ti2": 0.87}, "mean_basin_volumes_Å3": {"Ti": 13.2, "Co": 17.7, "Cu": 18.2}}, "ground_state": {"method": "r²SCAN", "program": "our DFT code", "energy_above_hull_meV_per_atom": 10, "magnetic_order": "ferromagnetic", "kind_of_order_is_decided_in_this_method": false}, "notes_on_the_results": {"notes": ["The remaining notes are on the crystal's structure and ground state.", "The magnetic order is undecided, since the lowest states are too close to rank with confidence."]}, "run_times": {"this_property": ["Our DFT code, r²SCAN single point with Bader charges (6 atoms, 1,152 k-points, spin-polarised): 1.7 min on 4 vCPUs (AMD EPYC)."]}}